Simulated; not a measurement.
{"formula": "Fe2(SO4)3", "space_group": "R-3", "property": "magnetocrystalline anisotropy and orbital moments", "method": {"name": "r²SCAN with spin–orbit coupling, in the projected form, by second variation, without the spins' canting", "program": "dft", "known_error": "On insulators with first-row d³ or high-spin d⁵ ions in our tests, it missed the measured anisotropy by up to 0.35 meV per magnetic atom. On eight of those in the DFT code, second variation missed by up to 0.13 meV, which was half of that crystal's measured value, and gave the wrong sign for one with a tiny anisotropy. r²SCAN has no unique form for spins that can tilt. On 60 random magnets with small cells, in the DFT code but with older PAW data and coarser k-meshes, the spin–orbit part in its multicollinear form, which we trust less, differed from the projected form's by a median of 21%, and had the other sign for 6."}, "notes": ["These values belong to the calculated collinear order, which may well not be the real one, and another order would have others.", "In the calculated order, spins are opposed in all of the Fe1–Fe2 pairs at 4.60 Å and in none of the Fe2–Fe2 pairs at 4.82 Å. An element's sites are numbered as they come in the structure. The real crystal's pattern can be another.", "The anisotropy is for 0 K, and includes the dipolar energy. We haven't tested the orbital moments against measurements.", "The remaining notes are on the crystal's structure and ground state.", "In our tests on oxides, the gap in r²SCAN with a U missed measured ones by 0.5 eV on average, and was about as often too wide as too narrow.", "r²SCAN+U can choose the wrong magnetic order, or give one to a crystal that really has none."], "caution": "Some of these results are doubtful; see the notes after them.", "values": {"anisotropy_constant_MJ_per_m3": -0.044, "anisotropy_energy_meV_per_magnetic_atom": -0.03, "easy_plane_at_right_angles_to": "c", "direction_is_clear_of_the_known_error": false, "orbital_moments_μB": {"spins along c": {"Fe1": 0.015, "Fe2": 0.014}, "spins along a": {"Fe1": 0.014, "Fe2": 0.015}}}, "structure": {"cell": {"a": 8.248, "c": 22.404}, "sites": [["Fe", "6c", 0, 0, 0.1443], ["Fe", "6c", 0, 0, 0.3498], ["S", "18f", 0.0027, 0.2904, 0.7493], ["O", "18f", 0.0113, 0.8051, 0.1939], ["O", "18f", 0.0335, 0.2069, 0.0899], ["O", "18f", 0.083, 0.2258, 0.7023], ["O", "18f", 0.0829, 0.2294, 0.3995]], "relaxed_in": "r²SCAN+U (U = 2.5 eV on Fe)", "starting_structure": "a measured one from the Crystallography Open Database"}, "ground_state": {"method": "r²SCAN+U", "program": "dft", "energy_above_hull_meV_per_atom": 0, "magnetic_order": "ferrimagnetic", "kind_of_order_is_decided_in_this_method": false}, "notes_on_the_results": {"notes": ["Spin–orbit coupling is added to the collinear state by second variation. In r²SCAN the spin moments within atomic spheres are Fe1 3.99, Fe2 −3.99, O1 0.06, O2 0.07, O3 −0.07, O4 −0.06 μB. This calculation leaves out the U, so its moments and gap differ from the ground state's. Without spin–orbit coupling, and on a rough k-mesh, the gap is about 2.0 eV.", "The spins come out lying in the plane at right angles to c. Along c they cost 0.0301 meV per magnetic atom more, so K = −0.044 MJ/m³. K is less than semilocal functionals usually miss by in an insulator, so which direction is easier isn't settled.", "In meV per magnetic atom, the energy along a less that along c is made of +0.0009 from spin–orbit coupling in second variation and −0.0310 from the dipolar fields between the atoms (without a sample's shape). Half the change in each element's spin–orbit energy is Fe +0.0020, S −0.0001, O −0.0008. That splits what two elements cause together equally between them, and would add up to the first part if second order were exact.", "Orbital moments are means over a site's atoms, projected on orthogonalised (Löwdin) atomic orbitals, in second variation, and positive where parallel to the atom's spin.", "The dipolar part is summed over the spin density of the run without spin–orbit coupling. It leaves out each atom's field on itself, taking an atom to be all the points that lie nearest to it. With touching spheres as the atoms, it would be −0.0312 meV per magnetic atom, in place of −0.0310.", "In its projected form, r²SCAN sees the spin density only along the direction that is being tested, so a tilt of the spins away from that direction has no exchange field. Symmetry lets the spins cant when they lie along some of these directions. The projected form leaves out the energy of that canting, which can exceed the whole anisotropy, and reverse its sign. Second variation in the multicollinear form, which includes canting but can also give an ion a false anisotropy, above all one of spin ½, would make the whole energy along a less that along c −0.0343 meV per magnetic atom, in place of −0.0301.", "By the DFT code's own check, second variation's spin–orbit part may be off even in sign, through terms of higher order in the coupling or too coarse a k-mesh.", "The finest k-mesh has 200 points, with a smearing of 0.05 eV. The directions are compared by their free energies at that smearing. The PAW data and the cutoff, of 594 eV, are the defaults of the DFT code.", "The remaining notes are on the crystal's structure and ground state.", "Its opposed Fe moments are equal, as in an antiferromagnet, and it counts as ferrimagnetic only because no symmetry relates their sites."]}, "run_times": {"this_property": ["r²SCAN single point (34 atoms, 25 k-points, spin-polarised): 27 s on 8 vCPUs (Intel Xeon).", "NumPy and SciPy, dipolar sum over the spin density: 63 s on 8 vCPUs (Intel Xeon).", "r²SCAN single point with force-theorem magnetic anisotropy, continued from the converged state, 3 runs (34 atoms, 25 k-points, spin-polarised): from 75 s to 4.9 min (200-point k-mesh for the non-self-consistent bands) on 8 vCPUs (Intel Xeon), summing to 10 min.", "Together these used 94 vCPU-minutes."]}}